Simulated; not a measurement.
{"formula": "Pu2Si2O7", "space_group": "C2/m", "property": "magnetic ground state among collinear orders", "method": {"name": "r²SCAN+U (U = 1 eV on Pu)", "program": "dft", "known_error": "Our tests don't give its error for the magnetic order of a compound of Np or Pu, and it can choose the wrong order, or give one to a crystal that really has none."}, "notes": ["The moments are spins alone, and a site's is that within a sphere whose radius is about 0.4 of its atom's shortest bond.", "The values with spin–orbit coupling rest on a further run, with no atom moved and the spins started along c. All the others leave it out. A small change in an actinide's spin doesn't show that the coupling matters little.", "The moments on plutonium are the spins alone, without the orbital moment, which opposes the spin and is usually as large or larger. The real moments on plutonium, and their order, may be quite different, or they may vanish. With five 5f electrons plutonium's real moment is about 1 μB at most, and with six it is zero, so a larger spin here doesn't mean a larger real moment.", "With spin–orbit coupling a gap in r²SCAN+U is usually too narrow, so it needn't be nearer the real one than the gap without."], "caution": "Some of these results are doubtful; see the notes after them.", "values": {"magnetic_order": "antiferromagnetic", "kind_of_order_is_decided_in_this_method": true, "net_moment_μB_per_formula_unit": 0.0, "site_moments_μB": {"Pu": [4.43, -4.43]}, "with_spin_orbit": {"sizes_of_spin_moments_μB": {"Pu": 4.28}}, "without_it_on_the_same_k_points": {"sizes_of_spin_moments_μB": {"Pu": 4.43}}, "list_of_orders": [{"order": "the ground state's order (spins opposed in none of the Pu–Pu pairs at 3.62 Å, all at 3.74 Å and all at 4.75 Å)", "energy_meV_per_magnetic_atom": -1.5}, {"order": "spins opposed in none of the Pu–Pu pairs at 3.62 Å, all at 3.74 Å and none at 4.75 Å", "energy_meV_per_magnetic_atom": -1.4}, {"order": "spins opposed in none of the Pu–Pu pairs at 3.62 Å, half at 3.74 Å and none at 4.75 Å", "energy_meV_per_magnetic_atom": -0.9}, {"order": "spins opposed in all of the Pu–Pu pairs at 3.62 Å, all at 3.74 Å and all at 4.75 Å", "energy_meV_per_magnetic_atom": -0.7}, {"order": "parallel spins", "energy_meV_per_magnetic_atom": 0}]}, "structure": {"cell": {"a": 7.197, "b": 9.25, "c": 4.755, "beta": 100.78}, "sites": [["Pu", "4g", 0, 0.3041, 0], ["Si", "4i", 0.2118, 0, 0.4183], ["O", "2c", 0, 0, 0.5], ["O", "4i", 0.3651, 0, 0.7165], ["O", "8j", 0.2351, 0.1449, 0.2332]], "relaxed_in": "r²SCAN+U (U = 1 eV on Pu)", "starting_structure": "a calculated one from the Alexandria database"}, "ground_state": {"method": "r²SCAN+U", "program": "dft", "energy_above_hull_meV_per_atom": 30}, "notes_on_the_results": {"notes": ["By their coarse meshes of k-points, the list's energies can be several meV off.", "The crystal lies 30 meV per atom above another structure of this formula, one built by analogy in space group P2_1/m.", "Spins are parallel out to 3.62 Å, and opposed in all of the Pu–Pu pairs at 3.74 Å and in all at 4.75 Å.", "This is the lowest state found from 12 collinear starts. The list's distances and energies, per Pu, are from rougher runs with fewer k-points, on the structure relaxed from parallel spins. With the full k-points, and relaxed only where that promised a gain, this state lies 1.3 meV per Pu below parallel spins. Relaxing this order promised next to no gain, so its structure is the one to which the parallel start relaxed. The list leaves out further states, from −0.7 up.", "The electrons with a U may settle in several states, and this is the lowest that a search found in this cell."]}}